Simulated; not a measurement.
{"formula": "NaYGe2O6", "space_group": "C2/c", "property": "electric field gradients and quadrupole couplings", "method": {"name": "r²SCAN", "program": "dft", "known_error": "In our tests on 74 crystals, 83 quadrupole couplings of various elements lay typically 10% from the measured ones, and within 25% four times in five, though small ones can be far off."}, "notes": ["The gradients are for atoms at rest. Vzz is the tensor's principal value of largest size. A coupling is the size of eQVzz/h, for the isotope's tabulated quadrupole moment Q (Stone, IAEA, INDC(NDS)-0833, 2021). A site's number counts its element's sites in the structure's order.", "The remaining notes are on the crystal's structure and ground state.", "The gap in r²SCAN is typically 20 to 30% too narrow, by our tests."], "caution": "Some of these results are doubtful; see the notes after them.", "structure": {"cell": {"a": 10.49, "b": 9.588, "c": 5.669, "beta": 107.2}, "sites": [["Na", "4e", 0, 0.1898, 0.25], ["Y", "4e", 0, 0.608, 0.25], ["Ge", "8f", 0.2086, 0.0871, 0.742], ["O", "8f", 0.1176, 0.4202, 0.1511], ["O", "8f", 0.1385, 0.2484, 0.6628], ["O", "8f", 0.1422, 0.0165, 0.972]], "relaxed_in": "r²SCAN", "starting_structure": "a calculated one from the Alexandria database"}, "values": {"sites": {"Na": {"Vzz_1e21_V_per_m2": 1.38, "asymmetry": 0.85, "Vzz_axis": "at 85° to its shortest bond (to O)", "isotope": "23Na", "quadrupole_coupling_size_MHz": 3.46, "highest_NQR_line_MHz": 1.93}, "Y": {"Vzz_1e21_V_per_m2": 1.28, "asymmetry": 0.43}, "Ge": {"Vzz_1e21_V_per_m2": -8.38, "asymmetry": 0.2, "isotope": "73Ge", "quadrupole_coupling_size_MHz": 39.7, "highest_NQR_line_MHz": 6.6}, "O1": {"Vzz_1e21_V_per_m2": 9.17, "asymmetry": 0.13, "isotope": "17O", "quadrupole_coupling_size_MHz": 5.67, "highest_NQR_line_MHz": 1.7}, "O2": {"Vzz_1e21_V_per_m2": 9.27, "asymmetry": 0.13, "isotope": "17O", "quadrupole_coupling_size_MHz": 5.74, "highest_NQR_line_MHz": 1.72}, "O3": {"Vzz_1e21_V_per_m2": 11.7, "asymmetry": 0.4, "isotope": "17O", "quadrupole_coupling_size_MHz": 7.25, "highest_NQR_line_MHz": 2.11}}}, "ground_state": {"method": "r²SCAN", "program": "dft", "energy_above_hull_meV_per_atom": 12, "magnetic_order": "none"}, "notes_on_the_results": {"notes": ["Where the asymmetry is near 1, Vzz's sign and axis say little."]}, "run_times": {"this_property": ["r²SCAN single point with electric field gradients (20 atoms, 144 k-points): 8 s on 16 vCPUs (Intel Xeon)."]}}